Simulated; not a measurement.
{"material": "amorphous SiO₂/largely crystalline HfO₂ with an oxide layer of 75% Ge and 25% Y", "family": "dipole layers between amorphous silica and largely crystalline hafnia", "design": {"dopant": "Ge", "codopant": "Y", "share": 25}, "added_cations_1e14_per_cm2": {"Ge": 5.44, "Y": 1.81}, "method": "Learned potentials made this structure. NEP89 quenched the two films, and PET-MAD relaxed them, and then, with every mass set to 25 u, melted the middle of the stack at 5000 K, held it at 3200 K for 4.5 ps, cooled it to 1400 K in 9 ps and then to 100 K, and relaxed it. r²SCAN in our DFT code at 500 eV (PAW, Γ point, dipole correction) then relaxed it for up to 12 steps, towards 0.12 eV/Å. Atoms tagged 0 stayed where the potentials put them, and those tagged 2 moved as one body. The undoped stacks' and crystalline oxides' values were calculated beforehand in our DFT code, with the same PAW files. A threshold shift is the vacuum step of a blank, which is the same stack with a layer of HfO₂, less this stack's.", "check_against_measurements": {"summary": "This method missed its check against measured shifts twice. At first, against the stack with no layer, only three of La, Al, Y, Mg and Sc had the right sign, where four were asked. The blank was brought in after that, and Ti, Ta, Sr and three lanthanides were tried, the last with Y standing in for them in the melt. Differences between layers were then 0.32 V off (root mean square), where 0.25 was allowed and predicting no change gives 0.44. Against the blank, ten of the 11 shifts were too negative, and two of the three measured as positive weren't reproduced. The most negative shift was about twice the largest reported for it, and for the four new elements with negative measured shifts, differences were no better than predicting none. So the check supports a large change's direction, and not its size. Most measured doses are unknown, and two values are inferred from abstracts. The other elements, and the gap, thickness and energy, are unchecked.", "properties": {"threshold shift": {"bar": "missed, with differences between layers 0.32 V off, where 0.25 was allowed and predicting no change gives 0.44, and two of three measured positive shifts not reproduced", "least_change_taken_as_resolved": "0.75 V"}}}, "limits": "There is no silicon channel, gate metal or fixed charge, and the layer was put at the interface by hand. The potentials have no explicit long-range electrostatics. PET-MAD's energies favour large dipoles more than r²SCAN's do, so it probably exaggerates differences between layers. The slab's free faces can set its gap. The melt's height is fixed by an assumed volume for each oxide, which the added thickness mostly repeats.", "zero_of_the_shifts": "The blank only adds HfO₂ to HfO₂, which should shift nothing, yet its vacuum step lies 0.26 ± 0.05 V from that of the stack with no layer, for an unknown cause. So the zero of these shifts is unsure by about that much, and those from the blank were mostly more negative than the measured ones. This layer's mean shift is negative from the blank and positive from the stack with no layer, so the calculation doesn't show which way it moves a threshold.", "cells": 126, "threshold_shift_V": {"mean": -0.084, "standard_error": 0.071}, "added_thickness_angstrom": {"mean": 2.658, "standard_error": 0.023}, "slab_gap_r2SCAN_plus_HSE06_opening_eV": {"mean": 4.849, "standard_error": 0.044}, "energy_per_cation_from_crystalline_oxide_eV": {"mean": 0.184, "standard_error": 0.03}, "single_cells_shifts_V": [-0.06, 0.19, -1.2, -0.44, -1.58, 1.47, 0.64, 0.13, 0.67, -0.78, -0.79, -0.42, 0.54, -0.26, 0.48, 0.81, -1.9, -0.07, -0.22, -0.59, -0.01, -1.34, -0.28, 0.48, -0.57, 0.02, -0.23, 0.34, 0.79, 0.41, -0.92, -0.66, 0.8, 1.58, 0.26, 0.12, -0.18, 0.38, -1.45, 0.66, -1.15, 0.35, -0.11, 0.43, -1.41, 0.94, 0.71, -0.84, -0.09, -0.29, 0.29, -0.27, -0.71, 1.16, -1.01, 0.03, 1.48, -0.26, 1.27, -0.93, 1.06, 0.66, -1.67, -0.51, 0.57, 1.07, -0.24, -0.57, -0.85, -0.7, -0.09, -1.27, 0.2, -0.93, 0.74, -1.28, -0.39, -1.11, -0.34, -0.67, -0.91, -0.33, -0.27, 0.54, 2.64, 0.51, 0.52, -0.11, -1.07, -0.28, -0.04, -0.82, -0.61, 1.23, 0.82, 0.78, 0.43, -1.29, -1.32, 0.13, -0.07, 0.39, 0.73, -0.28, -0.64, -1.21, 0.51, -0.15, 0.18, -1.47, -0.19, 0.26, 1.01, -1.12, 0.16, -0.3, 0.24, 0.4, -0.81, 0.05, 0.36, -0.34, -0.31, 0.54, 0.05, 0.74], "report": "Means over 126 cells, each ± its standard error. Learned potentials melted, quenched and relaxed them, and r²SCAN relaxed their middles further.\nLeft out: 1 because an atom of the melt reached an outer face; 1 because the gap was under 0.2 eV.\nThreshold shift from the blank: −0.08 ± 0.07 V. Single cells scatter by 0.79 V, with quartiles of −0.66, −0.09 and +0.48 V.\nThat is a dipole of −0.03 ± 0.03 D for each added cation, counted positive where the hafnia's side is positive.\nFrom the stack with no layer, the shift would be +0.18 ± 0.08 V. The check against measurements didn't settle which zero is better. The two zeros give opposite signs here.\nFormal ionic charges on the same atoms, with no electronic screening, would give −0.33 ± 0.25 V from the blank.\nIn 4 of the cells, HSE06 at fixed atoms moves the shift by −0.03 ± 0.02 V. That isn't included.\nNo measured shift was compared for Ge.\nMeasured with Y alone, in other stacks: −0.14 V for 0.1 nm of its oxide, and −0.22 V for 0.7 nm (Zheng et al., IEEE Transactions on Electron Devices, 2022).\nGe: effective coordination number 4.1, with Ge–O bonds of 1.77 Å. Of its oxygens, 28% also bind Si and 55% Hf. Its depths have a standard deviation of 1.9 Å.\nY: effective coordination number 4.9, with Y–O bonds of 2.24 Å. Of its oxygens, 34% also bind Si and 56% Hf. Its depths have a standard deviation of 1.7 Å.\nAgainst the stack with no layer, Si–O–Si bridges change by −1.0 ± 0.2 a cell, and oxygens on just one Si by +2.1 ± 0.4. Against the blank, whose HfO₂ itself opens about two bridges, they change by +1.1 ± 0.2 and −2.0 ± 0.4.\nThickness added to the stack with no layer: +2.66 ± 0.02 Å. The melt was held 2.59 Å taller, by an assumed 35.7 Å³ for each added cation with its oxygen, so this thickness mostly repeats an input.\nGap of the whole slab: 4.85 ± 0.04 eV, against 5.10 in the blank. It is r²SCAN's mean of 3.76 eV, plus the 1.09 eV that HSE06 adds in 4 of the cells.\nIn r²SCAN the highest filled state lies 95% on O, with 30% in the two unmelted outer layers. In r²SCAN the lowest empty state lies 54% on O, 23% on Hf, 18% on Ge, with 22% in the two unmelted outer layers. A state's shares are as our DFT code divides it among the atoms, and another division would give other shares.\nEnergy to take in a cation from GeO₂ (space group 136, relaxed in r²SCAN in VASP) and Y₂O₃ (space group 206, relaxed in r²SCAN in VASP): +0.18 ± 0.03 eV. It includes what the fast quench leaves in the glass.\nr²SCAN's root mean square force on the melted atoms was 0.17 eV/Å before it relaxed them. The largest force left in a cell has a median of 0.09 eV/Å, and is at most 1.68.", "run_times": ["melt and quench of 2 cells with the learned potential PET-MAD, 64 runs (167 atoms): 2,322 to 6,673 s each on 4 vCPUs (AMD EPYC, Intel Xeon).", "r²SCAN relaxation in our DFT code, 127 runs (167 atoms): 107 to 737 s each on 16 vCPUs (AMD EPYC, Intel Xeon).", "HSE06 single point in our DFT code, 4 runs (167 atoms): 471 to 529 s each on 16 vCPUs (AMD EPYC)."]}